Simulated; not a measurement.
{"formula": "C8H12N2O5", "space_group": "P-1", "property": "effective masses", "method": {"name": "r²SCAN+rVV10 without spin–orbit coupling or phonons, as the bare bands' conductivity masses, averaged over each edge's carriers at 300 K", "program": "The DFT code and BoltzTraP2 26.3.1"}, "notes": ["A carrier's mass is the harmonic mean over directions.", "The distance to the next band is the least at one k-point, among the states within 0.1 eV of the edge.", "A density-of-states mass gives the effective density of states at 300 K, and can lie under the conductivity mass where a band isn't parabolic.", "Values are capped at 50 mₑ. A heavier mass is only rough, and the interpolation's noise can make it far too light.", "Coordinates of k are in the reciprocal axes of the conventional cell.", "The remaining notes are on the crystal's structure and ground state.", "In a crystal of molecules, the gap in r²SCAN+rVV10 was typically 35 to 45% narrower than by G₀W₀ in our tests."], "values": {"electron_mass_mₑ": 29, "electron_masses_by_direction_mₑ": {"at 4° from a": 17, "at 5° from [01−1]": 27, "at 8° from [1−1−1]": "over 50"}, "electron_density_of_states_mass_mₑ": 16, "effective_density_of_conduction_states_at_300_K_per_cm3": 1.5e+21, "conduction_bottom_at": "Γ", "distance_to_the_next_conduction_band_eV": 0.01, "hole_mass_mₑ": 15, "hole_masses_by_direction_mₑ": {"at 5° from [10−1]": 6.7, "at 16° from the normal to the ac plane": 25, "at 11° from [111]": "over 50"}, "hole_density_of_states_mass_mₑ": 10, "effective_density_of_valence_states_at_300_K_per_cm3": 8.5e+20, "valence_top_at": "zone-boundary point k = (0, 0.5, 0)", "distance_to_the_next_valence_band_eV": 0.01}, "structure": {"cell": {"a": 7.39, "b": 8.146, "c": 8.993, "alpha": 73.06, "beta": 67.17, "gamma": 71.1}, "sites": [["C", "2i", 0.0237, 0.3992, 0.2223], ["C", "2i", 0.1132, 0.7117, 0.7685], ["C", "2i", 0.1897, 0.1076, 0.0569], ["C", "2i", 0.2225, 0.1687, 0.6489], ["C", "2i", 0.2315, 0.1691, 0.3843], ["C", "2i", 0.234, 0.2831, 0.2163], ["C", "2i", 0.3075, 0.5953, 0.7975], ["C", "2i", 0.4064, 0.6338, 0.2935], ["H", "2i", 0.0413, 0.537, 0.6714], ["H", "2i", 0.0385, 0.5028, 0.1122], ["H", "2i", 0.0739, 0.1413, 0.7168], ["H", "2i", 0.0991, 0.8736, 0.9227], ["H", "2i", 0.1558, 0.7926, 0.6445], ["H", "2i", 0.2518, 0.2549, 0.7043], ["H", "2i", 0.2851, 0.5698, 0.3765], ["H", "2i", 0.3384, 0.0454, 0.6441], ["H", "2i", 0.336, 0.3688, 0.1829], ["H", "2i", 0.3924, 0.7535, 0.3315], ["H", "2i", 0.4063, 0.6619, 0.1676], ["H", "2i", 0.4594, 0.1108, 0.0655], ["O", "2i", 0.2291, 0.2637, 0.4845], ["O", "2i", 0.2319, 0.0139, 0.4233], ["O", "2i", 0.2639, 0.9914, 0.9704], ["O", "2i", 0.3659, 0.6046, 0.9023], ["O", "2i", 0.4034, 0.4839, 0.6928], ["N", "2i", 0.0124, 0.8232, 0.8908], ["N", "2i", 0.3094, 0.175, 0.0935]], "relaxed_in": "r²SCAN+rVV10", "starting_structure": "a measured one from the Crystallography Open Database"}, "ground_state": {"method": "r²SCAN+rVV10", "program": "dft", "energy_above_hull_meV_per_atom": 188, "magnetic_order": "none"}, "notes_on_the_results": {"notes": ["Electrons, whose edge lies at Γ: 16.7 mₑ at 4° from a, 27.4 at 5° from [01−1] and 150 at 8° from [1−1−1], with a harmonic mean of 29.1. Their density-of-states mass, with all bands and valleys, is 15.6 mₑ. At the edge's own wavevector, the next band lies 0.08 eV higher. Among the states within 0.1 eV of the edge, that vertical distance falls to about 0.01 eV.", "Holes, whose edge lies at the zone-boundary point k = (0, 0.5, 0): 6.74 mₑ at 5° from [10−1], 25.0 at 16° from the normal to the ac plane and 57 at 11° from [111], with a harmonic mean of 14.6. Their density-of-states mass, with all bands and valleys, is 10.4 mₑ. At the edge's own wavevector, the next band lies 0.23 eV lower. Among the states within 0.1 eV of the edge, that vertical distance falls to about 0.01 eV.", "The remaining notes are on the crystal's structure and ground state.", "Its volume ends 6% smaller than in the measured structure from which it began. The calculation leaves out thermal and zero-point expansion."], "on_the_method": {"known_error": "We have no test on crystals of molecules or on bands as narrow as its electrons' and holes', whose masses depend strongly on the functional, and whose real carriers often hop as small polarons."}}, "run_times": {"this_property": ["r²SCAN+rVV10 single point with band energies, 5 runs (54 atoms, 3×3×3 k-mesh): from 6 s (bands at 1 k-point) to 33 s (bands at 320 k-points) on 16 vCPUs (AMD EPYC), summing to 1.9 min.", "BoltzTraP2, band interpolation and Boltzmann transport (54 atoms, 9 bands, 329 irreducible k-points): 3 s on 4 vCPUs (AMD EPYC).", "Together these used 30 vCPU-minutes."]}}